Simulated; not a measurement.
{"formula": "HgSnCl2", "space_group": "R-3m", "property": "electric field gradients and quadrupole couplings", "method": {"name": "r²SCAN+rVV10", "program": "dft", "known_error": "These runs use's own PAW data, which differ from the ground state's."}, "notes": ["The gradients are for atoms at rest. Vzz is the tensor's principal value of largest size. A coupling is the size of eQVzz/h, for the isotope's tabulated quadrupole moment Q (Stone, IAEA, INDC(NDS)-0833, 2021).", "Spin–orbit coupling is left out, which can move the gradients at and beside Hg and Sn. In our tests it moved some heavy elements' by next to nothing, and Bi's in Bi₂Se₃ by over half.", "We haven't compared a gradient at Hg with measurement, so the known error doesn't cover it.", "The remaining notes are on the crystal's structure and ground state.", "The gap of a halide in r²SCAN+rVV10 is typically 25 to 35% too narrow, by our tests."], "structure": {"cell": {"a": 4.148, "c": 26.133}, "sites": [["Hg", "3a", 0, 0, 0], ["Sn", "3b", 0, 0, 0.5], ["Cl", "6c", 0, 0, 0.2257]], "relaxed_in": "r²SCAN+rVV10", "starting_structure": "a calculated one from the Alexandria database"}, "values": {"sites": {"Hg": {"Vzz_1e21_V_per_m2": 0.46, "asymmetry": 0.0, "Vzz_axis": "along c", "isotope": "201Hg", "quadrupole_coupling_size_MHz": 4.29, "highest_NQR_line_MHz": 2.14}, "Sn": {"Vzz_1e21_V_per_m2": 3.3, "asymmetry": 0.0}, "Cl": {"Vzz_1e21_V_per_m2": -0.98, "asymmetry": 0.0, "isotope": "35Cl", "quadrupole_coupling_size_MHz": 1.94, "highest_NQR_line_MHz": 0.969}}}, "ground_state": {"method": "r²SCAN+rVV10", "program": "dft", "energy_above_hull_meV_per_atom": 173, "magnetic_order": "none"}, "run_times": {"this_property": ["r²SCAN+rVV10 single point with electric field gradients (4 atoms, 392 k-points): 13 s on 4 vCPUs (Intel Xeon)."]}}